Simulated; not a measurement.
{"material": "amorphous SiO₂/largely crystalline HfO₂ with an oxide layer of 75% Sc and 25% Nb", "family": "dipole layers between amorphous silica and largely crystalline hafnia", "design": {"dopant": "Sc", "codopant": "Nb", "share": 25}, "added_cations_1e14_per_cm2": {"Nb": 1.81, "Sc": 5.44}, "method": "Learned potentials made this structure. NEP89 quenched the two films, and PET-MAD relaxed them, and then, with every mass set to 25 u, melted the middle of the stack at 5000 K, held it at 3200 K for 4.5 ps, cooled it to 1400 K in 9 ps and then to 100 K, and relaxed it. r²SCAN at 500 eV (PAW, Γ point, dipole correction) then relaxed it for up to 12 steps, towards 0.12 eV/Å. Atoms tagged 0 stayed where the potentials put them, and those tagged 2 moved as one body. The undoped stacks' and crystalline oxides' values were calculated beforehand in the DFT code, with the same PAW files. A threshold shift is the vacuum step of a blank, which is the same stack with a layer of HfO₂, less this stack's.", "check_against_measurements": "This method missed its check: for six elements, differences between mean shifts were 0.32 V off, where 0.25 was allowed and predicting no change gives 0.44. That supports a large change's direction, and not its size. The other quantities are unchecked. No measured shift was compared for Nb. Measured with Sc alone, in other stacks: −0.05 V for a whole film of its oxide, with fixed charge taken out (Adachi et al., ECS Transactions 11(4), 157, 2007).", "limits": "There is no silicon channel, gate metal or fixed charge, and the layer was put at the interface by hand. The potentials have no explicit long-range electrostatics. PET-MAD's energies favour large dipoles more than r²SCAN's do, so it probably exaggerates differences between layers. The slab's free faces can set its gap. The melt's height is fixed by an assumed volume for each oxide, which the added thickness mostly repeats.", "note": "This is one small glass. Its step scatters from glass to glass by 0.6 to 1.2 V, depending on the layer, so only the mean of many is a prediction. A state's shares are as the DFT code divides it among the atoms, and another division would give other shares.", "zero_of_the_shifts": "The blank only adds HfO₂ to HfO₂, which should shift nothing, yet its vacuum step lies 0.26 ± 0.05 V from that of the stack with no layer, for an unknown cause. So the zero of these shifts is unsure by about that much, and those from the blank were mostly more negative than the measured ones. This layer's mean shift is negative from the blank and positive from the stack with no layer, so the calculation doesn't show which way it moves a threshold.", "threshold_shift_of_all_cells_V": {"mean": -0.209, "standard_error": 0.058, "cells": 128, "mean_from_the_stack_with_no_layer": 0.055}, "r2SCAN": {"vacuum_step_hafnia_less_silica_eV": 0.007, "slab_gap_eV": 3.007, "highest_filled_state_shares": {"O": 0.96, "Si": 0.0, "Hf": 0.04, "Sc": 0.0, "Nb": 0.0}, "lowest_empty_state_shares": {"O": 0.31, "Si": 0.01, "Hf": 0.04, "Sc": 0.04, "Nb": 0.6}, "threshold_shift_V": -1.178, "largest_force_left_eV_per_angstrom": 0.085, "dopants": {"Nb": {"effective_coordination_number": 4.62, "oxygen_bond_angstrom": 1.923, "share_of_its_oxygens_on_Si": 0.18, "share_of_its_oxygens_on_Hf": 0.55}, "Sc": {"effective_coordination_number": 5.11, "oxygen_bond_angstrom": 2.086, "share_of_its_oxygens_on_Si": 0.23, "share_of_its_oxygens_on_Hf": 0.68}}, "Si_O_Si_bridges": 44, "oxygens_on_one_Si": 8, "O_O_bonds": 0}, "structure_from_the_learned_potentials": {"cell_angstrom": [10.5, 10.5, 29.0], "elements": "O O O O O Si Si O O O O O O O Si O O Si O O O Si Si Si Si O O Si O O O Si O Si O O O O O O O Si O O O Si O Si O O Si Si O O Si O Si O O Si Si O O O Si O Si O O Si O Si Hf Hf Hf Hf Hf O O O O Hf O O Hf O Hf Hf Hf O O O O Hf O Hf O O O O O O O O O O O O O O O Hf Hf O Hf O Hf O O O Hf O Hf O O O O Hf O Hf O Hf Hf Hf O O O O O O O O O Hf Sc Nb O O Sc O O O O O Sc Sc Sc O O O O O Nb Sc O O", "tags": "1110111100111110000111101000101100000110110110000100000100101100011000012121212121222121221112221112222122112112122122121111221111112122122122111111111111111111111111", "positions_angstrom": [[3.634, 8.431, 12.482], [2.646, 7.368, 10.305], [2.098, 4.611, 10.07], [6.349, 4.383, 5.761], [6.877, 8.975, 9.284], [3.512, 7.054, 11.625], [1.92, 4.439, 11.657], [5.042, 6.492, 11.498], [3.03, 7.819, 6.114], [0.044, 4.913, 8.492], [10.391, 0.18, 10.089], [4.498, 3.807, 15.769], [8.164, 10.189, 11.351], [7.304, 5.021, 11.063], [2.975, 9.95, 12.243], [4.617, 9.996, 6.282], [5.6, 1.878, 5.768], [1.66, 4.864, 8.548], [2.139, 3.711, 7.516], [0.507, 4.599, 12.378], [7.35, 7.58, 11.393], [7.786, 3.504, 10.774], [2.476, 8.78, 9.453], [7.954, 4.515, 6.026], [6.483, 6.342, 10.772], [3.749, 8.804, 8.463], [10.024, 2.492, 7.447], [2.183, 3.877, 5.895], [6.642, 2.758, 9.931], [4.959, 3.397, 7.841], [1.979, 10.304, 13.428], [9.805, 10.47, 11.602], [3.728, 3.622, 5.465], [8.817, 10.15, 6.162], [9.662, 0.844, 5.43], [1.021, 2.878, 5.3], [1.15, 9.013, 8.46], [6.173, 5.141, 13.942], [6.313, 6.418, 9.188], [2.187, 6.271, 7.953], [8.002, 3.045, 12.315], [3.945, 2.225, 11.726], [5.723, 0.973, 8.24], [9.338, 8.404, 9.773], [2.479, 9.873, 10.661], [6.803, 7.678, 8.313], [1.872, 5.429, 5.486], [10.202, 9.527, 8.944], [5.679, 7.827, 7.144], [4.046, 0.692, 12.203], [5.149, 3.364, 6.213], [10.038, 2.383, 5.819], [9.385, 9.998, 7.663], [8.171, 4.303, 7.641], [5.798, 0.552, 6.658], [4.18, 2.276, 10.119], [9.48, 3.697, 8.389], [8.848, 3.365, 5.28], [10.129, 1.14, 12.608], [4.233, 8.568, 6.948], [7.94, 8.827, 10.51], [9.132, 3.297, 9.913], [7.244, 10.468, 6.278], [8.555, 5.945, 5.509], [9.135, 7.288, 6.228], [2.526, 2.983, 12.04], [5.372, 2.352, 9.022], [8.223, 7.359, 7.587], [0.26, 7.228, 6.406], [1.817, 6.752, 6.442], [8.934, 8.699, 5.427], [9.701, 8.474, 13.74], [0.99, 1.276, 23.284], [8.04, 4.14, 18.938], [3.584, 3.026, 22.199], [2.72, 8.34, 19.347], [8.832, 6.526, 22.176], [6.343, 1.072, 18.93], [2.468, 4.775, 21.904], [10.393, 7.088, 14.135], [7.713, 4.777, 21.891], [7.816, 10.307, 18.278], [4.955, 3.03, 23.673], [7.397, 10.02, 23.709], [6.249, 1.274, 23.295], [1.111, 6.96, 19.298], [3.585, 6.528, 22.196], [7.529, 10.303, 14.688], [8.83, 10.026, 22.175], [2.141, 3.024, 23.72], [8.057, 8.441, 13.741], [1.301, 2.659, 19.623], [9.83, 9.686, 14.819], [6.25, 4.776, 23.293], [10.199, 3.026, 23.651], [0.994, 4.773, 23.286], [4.022, 1.772, 17.589], [6.86, 7.059, 15.918], [3.326, 8.524, 17.53], [4.994, 1.282, 21.714], [4.995, 8.276, 21.712], [7.398, 6.526, 23.707], [2.14, 6.526, 23.713], [8.849, 6.659, 19.954], [7.714, 8.275, 21.888], [10.241, 1.279, 21.694], [8.972, 2.786, 20.098], [6.282, 8.824, 18.087], [10.242, 8.28, 21.696], [4.424, 6.818, 14.977], [7.11, 0.415, 16.492], [6.251, 8.273, 23.291], [0.392, 5.199, 14.276], [7.398, 3.027, 23.709], [0.993, 8.277, 23.284], [10.16, 4.258, 18.169], [3.583, 10.029, 22.196], [4.954, 10.029, 23.668], [5.27, 6.344, 17.714], [2.139, 10.026, 23.717], [7.305, 7.04, 18.437], [9.642, 4.184, 15.323], [0.05, 1.154, 19.642], [3.667, 10.044, 20.049], [10.2, 6.527, 23.65], [4.954, 6.528, 23.672], [5.967, 3.815, 18.14], [10.079, 8.246, 19.574], [4.029, 3.138, 20.11], [4.735, 4.994, 19.413], [6.628, 5.59, 19.733], [1.082, 4.638, 19.396], [8.831, 3.027, 22.176], [4.486, 1.288, 19.507], [2.466, 1.278, 21.901], [10.242, 4.774, 21.698], [5.824, 9.174, 14.925], [2.469, 8.28, 21.903], [4.992, 4.781, 21.713], [1.058, 9.726, 19.474], [10.198, 10.032, 23.65], [7.713, 1.275, 21.898], [1.058, 2.158, 16.034], [5.004, 8.082, 16.575], [0.507, 0.772, 14.345], [6.62, 3.108, 13.613], [8.07, 2.744, 17.506], [8.825, 8.476, 18.009], [6.355, 7.308, 14.085], [8.946, 10.092, 20.061], [2.708, 4.598, 18.231], [2.846, 5.701, 12.355], [2.112, 4.697, 15.03], [10.233, 9.007, 12.283], [6.302, 5.109, 16.267], [2.8, 3.272, 16.716], [3.993, 5.048, 14.279], [7.979, 5.5, 17.42], [9.082, 1.515, 15.114], [6.568, 1.222, 13.715], [6.958, 3.222, 15.416], [4.923, 3.179, 12.641], [9.659, 2.61, 16.439], [6.004, 2.177, 16.992], [9.664, 0.918, 17.868], [3.653, 6.614, 20.061]]}, "structure_after_r2SCAN": {"cell_angstrom": [10.5, 10.5, 29.0], "elements": "O O O O O Si Si O O O O O O O Si O O Si O O O Si Si Si Si O O Si O O O Si O Si O O O O O O O Si O O O Si O Si O O Si Si O O Si O Si O O Si Si O O O Si O Si O O Si O Si Hf Hf Hf Hf Hf O O O O Hf O O Hf O Hf Hf Hf O O O O Hf O Hf O O O O O O O O O O O O O O O Hf Hf O Hf O Hf O O O Hf O Hf O O O O Hf O Hf O Hf Hf Hf O O O O O O O O O Hf Sc Nb O O Sc O O O O O Sc Sc Sc O O O O O Nb Sc O O", "tags": "1110111100111110000111101000101100000110110110000100000100101100011000012121212121222121221112221112222122112112122122121111221111112122122122111111111111111111111111", "positions_angstrom": [[3.724, 8.339, 12.42], [2.677, 7.312, 10.278], [2.106, 4.558, 10.054], [6.349, 4.383, 5.761], [6.899, 8.963, 9.299], [3.552, 6.959, 11.594], [1.951, 4.357, 11.643], [5.053, 6.326, 11.434], [3.03, 7.819, 6.114], [0.044, 4.913, 8.492], [10.38, 0.165, 10.09], [4.691, 3.54, 15.637], [8.241, 10.077, 11.447], [7.387, 4.98, 11.038], [3.049, 9.849, 12.234], [4.617, 9.996, 6.282], [5.6, 1.878, 5.768], [1.66, 4.864, 8.548], [2.139, 3.711, 7.516], [0.545, 4.482, 12.377], [7.333, 7.524, 11.366], [7.821, 3.448, 10.769], [2.474, 8.739, 9.458], [7.954, 4.515, 6.026], [6.509, 6.265, 10.74], [3.749, 8.804, 8.463], [10.024, 2.492, 7.447], [2.183, 3.877, 5.895], [6.673, 2.756, 9.887], [4.959, 3.397, 7.841], [2.111, 10.165, 13.467], [9.898, 10.375, 11.631], [3.728, 3.622, 5.465], [8.817, 10.15, 6.162], [9.662, 0.844, 5.43], [1.021, 2.878, 5.3], [1.15, 9.013, 8.46], [6.388, 4.905, 13.93], [6.334, 6.392, 9.157], [2.187, 6.271, 7.953], [8.02, 2.892, 12.266], [3.994, 2.148, 11.72], [5.723, 0.973, 8.24], [9.353, 8.38, 9.76], [2.469, 9.81, 10.678], [6.803, 7.678, 8.313], [1.872, 5.429, 5.486], [10.202, 9.527, 8.944], [5.679, 7.827, 7.144], [4.104, 0.603, 12.151], [5.149, 3.364, 6.213], [10.038, 2.383, 5.819], [9.385, 9.998, 7.663], [8.171, 4.303, 7.641], [5.798, 0.552, 6.658], [4.207, 2.251, 10.113], [9.48, 3.697, 8.389], [8.848, 3.365, 5.28], [10.261, 1.028, 12.633], [4.233, 8.568, 6.948], [7.964, 8.776, 10.53], [9.166, 3.259, 9.901], [7.244, 10.468, 6.278], [8.555, 5.945, 5.509], [9.135, 7.288, 6.228], [2.583, 2.912, 12.027], [5.385, 2.352, 9.018], [8.223, 7.359, 7.587], [0.26, 7.228, 6.406], [1.817, 6.752, 6.442], [8.934, 8.699, 5.427], [9.907, 8.304, 13.699], [1.218, 0.878, 23.195], [8.253, 3.887, 18.973], [3.812, 2.628, 22.11], [2.917, 7.968, 19.29], [9.061, 6.128, 22.087], [6.562, 0.733, 18.86], [2.696, 4.377, 21.814], [10.687, 6.976, 14.11], [7.941, 4.379, 21.802], [8.056, 9.978, 18.216], [5.183, 2.632, 23.583], [7.625, 9.622, 23.62], [6.477, 0.876, 23.206], [1.317, 6.564, 19.232], [3.813, 6.13, 22.107], [7.702, 10.058, 14.619], [9.059, 9.628, 22.086], [2.37, 2.626, 23.631], [8.276, 8.16, 13.693], [1.52, 2.285, 19.527], [9.946, 9.521, 14.778], [6.478, 4.378, 23.203], [10.428, 2.628, 23.562], [1.222, 4.375, 23.197], [4.268, 1.45, 17.506], [7.07, 6.776, 15.949], [3.481, 8.176, 17.461], [5.222, 0.884, 21.625], [5.223, 7.878, 21.623], [7.626, 6.128, 23.618], [2.368, 6.128, 23.624], [9.086, 6.209, 19.836], [7.942, 7.877, 21.799], [10.47, 0.881, 21.605], [9.198, 2.437, 20.021], [6.469, 8.533, 18.008], [10.47, 7.882, 21.607], [4.633, 6.589, 14.884], [7.368, 0.126, 16.432], [6.479, 7.875, 23.202], [0.577, 5.052, 14.29], [7.626, 2.629, 23.62], [1.222, 7.879, 23.194], [10.369, 3.946, 18.134], [3.811, 9.631, 22.106], [5.182, 9.631, 23.578], [5.426, 6.022, 17.634], [2.367, 9.628, 23.627], [7.482, 6.73, 18.315], [9.863, 4.014, 15.335], [0.282, 0.779, 19.562], [3.879, 9.663, 19.956], [10.429, 6.129, 23.561], [5.182, 6.13, 23.583], [6.169, 3.502, 18.1], [10.283, 7.84, 19.493], [4.237, 2.75, 20.028], [4.93, 4.633, 19.347], [6.798, 5.335, 19.672], [1.306, 4.279, 19.365], [9.059, 2.629, 22.087], [4.7, 0.913, 19.434], [2.694, 0.88, 21.812], [10.47, 4.376, 21.609], [6.049, 8.894, 14.891], [2.697, 7.882, 21.814], [5.22, 4.383, 21.624], [1.248, 9.323, 19.381], [10.426, 9.634, 23.56], [7.941, 0.877, 21.808], [1.254, 1.934, 16.02], [5.171, 7.79, 16.527], [0.642, 0.632, 14.389], [6.71, 2.88, 13.642], [8.284, 2.449, 17.533], [9.022, 8.129, 17.938], [6.604, 7.03, 14.098], [9.158, 9.712, 19.977], [2.926, 4.241, 18.182], [2.868, 5.623, 12.324], [2.299, 4.482, 14.952], [10.385, 8.9, 12.241], [6.47, 4.804, 16.238], [3.039, 2.941, 16.654], [4.151, 4.822, 14.195], [8.157, 5.137, 17.372], [9.271, 1.364, 15.121], [6.658, 1.002, 13.727], [7.176, 2.975, 15.414], [4.997, 3.055, 12.643], [9.851, 2.438, 16.472], [6.264, 1.846, 16.98], [9.878, 0.603, 17.802], [3.843, 6.236, 19.983]]}, "run_times": ["melt and quench of 2 cells with the learned potential PET-MAD, 64 runs (166 atoms): 2,977 to 4,756 s each on 4 vCPUs (AMD EPYC, Intel Xeon).", "r²SCAN relaxation, 128 runs (166 atoms): 106 to 1,069 s each on 16 vCPUs (AMD EPYC, Intel Xeon).", "HSE06 single point, 4 runs (166 atoms): 467 to 502 s each on 16 vCPUs (AMD EPYC)."]}